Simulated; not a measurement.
{"formula": "Ti3Nb2Co2", "space_group": "C2/m", "property": "relaxed structure and formation energy", "method": {"name": "r²SCAN", "program": "dft", "known_error": "On magnetic metals in our tests, it missed measured formation enthalpies by 0.08 eV per atom and volumes by 2% on average. Its competing phases and elements may have used any of our builds. Put on one zero, their energies agreed within 0.13 meV per atom in nine of ten, but about one magnetic run in fifty ended in another state."}, "notes": ["A learned potential took the relaxation's first steps, and DFT finished it. No distortion of lower symmetry was looked for, except any that an order of spins or orbitals brings, so the crystal may be unstable against one.", "The hull is built from a list of measured and predicted phases of these elements, in the same method. Most of those were relaxed by a learned potential and then loosely by DFT, which in a few left the potential's cell as it was.", "In our tests the cohesive energies of 22 transition metals missed by 0.4 eV per atom on average, and a compound carries its elements' errors in proportion.", "The states at the Fermi level are averaged over about 0.1 eV.", "A label such as Ti1 counts that element's sites, in the structure's order.", "The formation energy is relative to ω-Ti (lower in r²SCAN than its usual form), bcc Nb and ferromagnetic fcc Co (lower in r²SCAN than its usual form).", "Our list of phases has no other structure of this formula, so none was compared.", "r²SCAN puts the magnetic metals Cr, Fe and Co too low in energy beside many of their compounds, so one that has been made can seem unstable, most of all where that element is among its competing phases. In our tests, the formation energies of CoSb, Co₂P, Zr₂Co, HfCo₂, FeGe, FeSi and Cr₃Si lay about 0.1 to 0.2 eV per atom above measured ones, but those of Pt's alloys with Cr or Fe (CrPt₃, FePt, FePt₃ and Fe₃Pt) lay about as far below.", "r²SCAN can give a metal moments that are too large, or that the real one lacks, and can choose the wrong order."], "caution": "Some of these results are doubtful; see the notes after them.", "values": {"formation_energy_eV_per_atom": -0.111, "energy_above_hull_meV_per_atom": 123, "cohesive_energy_eV_per_atom": 5.31, "band_gap_eV": 0.0, "states_at_fermi_level_per_eV_per_atom": 0.61, "unenhanced_sommerfeld_coefficient_mJ_per_K2_per_mol_of_atoms": 1.44, "density_g_per_cm3": 6.9, "volume_Å3_per_atom": 15.38, "magnetic_order": "ferromagnetic", "kind_of_order_is_decided_in_this_method": false, "net_moment_μB_per_formula_unit": 0.44, "dimensions_of_bonding": 3, "is_polar": false, "nearest_neighbours_Å": {"Ti–Co": 2.41, "Nb–Co": 2.61}, "neighbours": {"Ti1": "4 Co at 2.42 Å, 6 Nb (4 at 2.89 and 2 at 3.27 Å) and 4 Ti (2 at 2.94 and 2 at 3.14 Å)", "Ti2": "3 Co (2 at 2.41 and 1 at 2.55 Å), 6 Ti at 2.81 to 3.14 Å and 4 Nb (2 at 3.04 and 2 at 3.18 Å)", "Nb": "4 Co (2 at 2.61, 1 at 3.14 and 1 at 3.15 Å), 7 Ti at 2.89 to 3.27 Å and 4 Nb (2 at 2.94 and 2 at 2.96 Å)", "Co": "5 Ti (2 at 2.41, 2 at 2.42 and 1 at 2.55 Å), 4 Nb (2 at 2.61, 1 at 3.14 and 1 at 3.15 Å) and 2 Co at 2.94 Å"}, "lowest_mixture_of_other_formulas": [{"formula": "TiCo", "space_group": "Pm-3m", "share_of_atoms": 0.571, "formation_energy_eV_per_atom": -0.408, "structure_is_from": "the Materials Project"}, {"formula": "Nb", "share_of_atoms": 0.286}, {"formula": "Ti", "share_of_atoms": 0.143}], "energy_above_that_mixture_meV_per_atom": 123}, "structure": {"cell": {"a": 10.418, "b": 2.942, "c": 7.779, "beta": 115.46}, "sites": [["Ti", "2a", 0, 0, 0], ["Ti", "4i", 0.1116, 0, 0.4444], ["Nb", "4i", 0.3468, 0, 0.1723], ["Co", "4i", 0.3331, 0, 0.7601]], "relaxed_in": "r²SCAN", "before_relaxation": {"source": "a calculated one from the Alexandria database", "space_group": "C2/m", "cell": {"a": 10.452, "b": 2.963, "c": 7.78, "beta": 115.44}, "sites": [["Ti", "2a", 0, 0, 0], ["Ti", "4i", 0.1118, 0, 0.4451], ["Nb", "4i", 0.3475, 0, 0.1729], ["Co", "4i", 0.3342, 0, 0.7605]]}}, "notes_on_the_results": {"notes": ["The magnetic order is undecided, since the lowest states are too close to rank with confidence."]}, "run_times": {"relaxation_and_ground_state": ["The learned potential PET-OMat, first guess at the structure, which DFT may not use (7 atoms): 9 s on 4 vCPUs (AMD EPYC).", "r²SCAN single point, 4 runs (7 atoms): from 13 s (400 k-points, light settings) to 33 s (400 k-points, spin-polarised, light settings) on 4 vCPUs (AMD EPYC), summing to 90 s.", "r²SCAN single point, 13 runs (spin-polarised): from 11 s (7 atoms, 432 k-points, light settings) to 84 s (28 atoms, 100 k-points, light settings) on 16 vCPUs (AMD EPYC), summing to 5.2 min.", "r²SCAN relaxation (7 atoms, 400 k-points, spin-polarised, 6 steps): 20 s on 16 vCPUs (AMD EPYC).", "r²SCAN single point, 5 runs (spin-polarised, light settings): from 51 s (14 atoms, 200 k-points) to 5.6 min (28 atoms, 144 k-points) on 16 vCPUs (AMD EPYC), summing to 9.6 min.", "r²SCAN single point with band energies (7 atoms, 800 k-points, bands at 571 k-points, spin-polarised): 36 s on 16 vCPUs (AMD EPYC).", "Together these used 4.3 vCPU-hours."]}}